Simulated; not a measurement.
{"material": "amorphous Sn₀.₈Si₀.₂O₂ on GaN", "family": "amorphous insulators on GaN and silicon carbide", "design": {"channel": "GaN", "host": "Sn", "guest": "Si", "share": 0.2, "nitrogen": 0}, "what": "one periodic stack of amorphous Sn₀.₈Si₀.₂O₂ and GaN(0001), with two interfaces", "formula": "Ga120Sn32H18N120O89Si8", "method": "Quenched from the melt with the learned potential PET-MAD, and partly relaxed in r²SCAN with the channel's inner planes held. The barriers use this stack's line-up, HSE06 edges for the channel, and dielectric-dependent PBE0 edges for the vibrating glass. The channel is two mirrored halves, whose backs are capped with hydrogen and face each other across a gap.", "check_against_measurements": {"summary": "Barriers for holes were compared with 18 photoemission values from three groups, mostly of simple oxides on GaN. A change of insulator within one group's values was 0.63 eV off, against 1.03 eV for predicting no change, but among the metal oxides alone it was hardly better than predicting no change. Barriers for electrons failed the same check (1.6 eV off, no better than no change), and oxynitrides, the interface's own dipole and the other properties are unchecked.", "properties": {"barrier for holes": {"bar": "missed, with an error in a change of 0.63 eV, where 0.5 was allowed and predicting no change gives 1.03", "least_change_taken_as_resolved": "0.65 eV"}}, "failed": {"barrier for electrons": "an error in a change of 1.63 eV, against a bar of 0.50 and 1.60 for predicting no change"}}, "known_limit": "Against 12 measured cases on GaN and SiC, ten of this method's conduction edges were within about 0.8 eV, as often high as low. MgO's was about 3 eV too low, and that of an oxide of Al and Ti 1.5 eV too high. So a change in the barrier for electrons between insulators was no better than predicting none.", "caveats": ["By our own rule, a cell is partly crystallised if its cations' strongest Bragg peak is over half a perfect crystal's. Glassy ones have 0.15 to 0.4 of it, and some lie between.", "The hybrid's gaps of these glasses can miss those of real films by about 2 eV either way. Silica's is 9.9 eV against a measured 8.9 (Afanas'ev and Stesmans, 2000), and MgO's barriers on GaN are 2.3 eV for holes and 0.1 for electrons, against a measured 1.2 and 2.8 (Supardan and colleagues, 2019)."], "quench_ps": 13.8, "partly_crystallised": false, "strongest_bragg_peak_of_the_cations": 0.224, "barriers_ev": {"electrons": -0.211, "holes": 1.125}, "r2scan_gap_at_one_k_point_ev": 2.141, "largest_force_left_ev_angstrom": 0.075, "structure_from_learned_potential": {"lattice_angstrom": [[9.567, 5.524, 0.0], [-9.567, 5.524, 0.0], [0.0, 0.0, 48.23]], "sites_fractional": [["Ga", 0.9964, 0.5006, 0.5827], ["Ga", 0.1645, 0.8314, 0.5792], ["Ga", 0.0073, 0.0037, 0.5848], ["Ga", 0.168, 0.3369, 0.5814], ["Ga", 0.3341, 0.6705, 0.5812], ["Ga", 0.3338, 0.1679, 0.5796], ["Ga", 0.5015, 0.5016, 0.5813], ["Ga", 0.6722, 0.8342, 0.5832], ["Ga", 0.4978, 0.9997, 0.5804], ["Ga", 0.6652, 0.3328, 0.581], ["Ga", 0.8341, 0.6623, 0.5843], ["Ga", 0.8324, 0.1668, 0.5811], ["N", 0.1644, 0.6622, 0.5677], ["N", 0.3325, 0.9991, 0.567], ["N", 0.165, 0.1691, 0.5682], ["N", 0.3346, 0.5031, 0.5683], ["N", 0.505, 0.8351, 0.5688], ["N", 0.5001, 0.3353, 0.5677], ["N", 0.6711, 0.6676, 0.5691], ["N", 0.8392, 0.0021, 0.5698], ["N", 0.6654, 0.1647, 0.5678], ["N", 0.8326, 0.5002, 0.5681], ["N", 0.9954, 0.8334, 0.5696], ["N", 0.9991, 0.3347, 0.5689], ["Ga", 0.166, 0.665, 0.5277], ["Ga", 0.3334, 0.9998, 0.5272], ["Ga", 0.1654, 0.1666, 0.528], ["Ga", 0.3337, 0.5004, 0.528], ["Ga", 0.5013, 0.8335, 0.5282], ["Ga", 0.5004, 0.334, 0.5277], ["Ga", 0.668, 0.667, 0.5286], ["Ga", 0.8346, 0.0001, 0.5288], ["Ga", 0.6666, 0.1666, 0.5277], ["Ga", 0.8337, 0.5009, 0.5281], ["Ga", 0.998, 0.8334, 0.5287], ["Ga", 0.9999, 0.3339, 0.5283], ["N", 0.0, 0.5, 0.5146], ["N", 0.1667, 0.8333, 0.5146], ["N", 0.0, 0.0, 0.5146], ["N", 0.1667, 0.3333, 0.5146], ["N", 0.3333, 0.6667, 0.5146], ["N", 0.3333, 0.1667, 0.5146], ["N", 0.5, 0.5, 0.5146], ["N", 0.6667, 0.8333, 0.5146], ["N", 0.5, 0.0, 0.5146], ["N", 0.6667, 0.3333, 0.5146], ["N", 0.8333, 0.6667, 0.5146], ["N", 0.8333, 0.1667, 0.5146], ["Ga", 0.0, 0.5, 0.474], ["Ga", 0.1667, 0.8333, 0.474], ["Ga", 0.0, 0.0, 0.474], ["Ga", 0.1667, 0.3333, 0.474], ["Ga", 0.3333, 0.6667, 0.474], ["Ga", 0.3333, 0.1667, 0.474], ["Ga", 0.5, 0.5, 0.474], ["Ga", 0.6667, 0.8333, 0.474], ["Ga", 0.5, 0.0, 0.474], ["Ga", 0.6667, 0.3333, 0.474], ["Ga", 0.8333, 0.6667, 0.474], ["Ga", 0.8333, 0.1667, 0.474], ["N", 0.1667, 0.6667, 0.4608], ["N", 0.3333, 1.0, 0.4608], ["N", 0.1667, 0.1667, 0.4608], ["N", 0.3333, 0.5, 0.4608], ["N", 0.5, 0.8333, 0.4608], ["N", 0.5, 0.3333, 0.4608], ["N", 0.6667, 0.6667, 0.4608], ["N", 0.8333, 1.0, 0.4608], ["N", 0.6667, 0.1667, 0.4608], ["N", 0.8333, 0.5, 0.4608], ["N", 0.0, 0.8333, 0.4608], ["N", 1.0, 0.3333, 0.4608], ["Ga", 0.1667, 0.6667, 0.4202], ["Ga", 0.3333, 1.0, 0.4202], ["Ga", 0.1667, 0.1667, 0.4202], ["Ga", 0.3333, 0.5, 0.4202], ["Ga", 0.5, 0.8333, 0.4202], ["Ga", 0.5, 0.3333, 0.4202], ["Ga", 0.6667, 0.6667, 0.4202], ["Ga", 0.8333, 1.0, 0.4202], ["Ga", 0.6667, 0.1667, 0.4202], ["Ga", 0.8333, 0.5, 0.4202], ["Ga", 0.0, 0.8333, 0.4202], ["Ga", 1.0, 0.3333, 0.4202], ["N", 0.0, 0.5, 0.4069], ["N", 0.1667, 0.8333, 0.4069], ["N", 0.0, 0.0, 0.4069], ["N", 0.1667, 0.3333, 0.4069], ["N", 0.3333, 0.6667, 0.4069], ["N", 0.3333, 0.1667, 0.4069], ["N", 0.5, 0.5, 0.4069], ["N", 0.6667, 0.8333, 0.4069], ["N", 0.5, 0.0, 0.4069], ["N", 0.6667, 0.3333, 0.4069], ["N", 0.8333, 0.6667, 0.4069], ["N", 0.8333, 0.1667, 0.4069], ["Ga", 0.0, 0.5, 0.3663], ["Ga", 0.1667, 0.8333, 0.3663], ["Ga", 0.0, 0.0, 0.3663], ["Ga", 0.1667, 0.3333, 0.3663], ["Ga", 0.3333, 0.6667, 0.3663], ["Ga", 0.3333, 0.1667, 0.3663], ["Ga", 0.5, 0.5, 0.3663], ["Ga", 0.6667, 0.8333, 0.3663], ["Ga", 0.5, 0.0, 0.3663], ["Ga", 0.6667, 0.3333, 0.3663], ["Ga", 0.8333, 0.6667, 0.3663], ["Ga", 0.8333, 0.1667, 0.3663], ["N", 0.1667, 0.6667, 0.3531], ["N", 0.3333, 1.0, 0.3531], ["N", 0.1667, 0.1667, 0.3531], ["N", 0.3333, 0.5, 0.3531], ["N", 0.5, 0.8333, 0.3531], ["N", 0.5, 0.3333, 0.3531], ["N", 0.6667, 0.6667, 0.3531], ["N", 0.8333, 1.0, 0.3531], ["N", 0.6667, 0.1667, 0.3531], ["N", 0.8333, 0.5, 0.3531], ["N", 0.0, 0.8333, 0.3531], ["N", 1.0, 0.3333, 0.3531], ["H", 0.3333, 1.0, 0.3319], ["H", 0.1667, 0.1667, 0.3319], ["H", 0.3333, 0.5, 0.3319], ["H", 0.5, 0.8333, 0.3319], ["H", 0.6667, 0.6667, 0.3319], ["H", 0.6667, 0.1667, 0.3319], ["H", 0.8333, 0.5, 0.3319], ["H", 0.0, 0.8333, 0.3319], ["H", 1.0, 0.3333, 0.3319], ["Ga", 0.995, 0.5031, 0.9987], ["Ga", 0.1613, 0.8319, 0.0006], ["Ga", 0.9949, 0.9941, 0.9973], ["Ga", 0.1606, 0.3354, 0.0006], ["Ga", 0.3316, 0.6709, 0.0016], ["Ga", 0.3322, 0.1678, 0.9957], ["Ga", 0.4963, 0.5049, 0.0016], ["Ga", 0.665, 0.8367, 0.0015], ["Ga", 0.4993, 0.002, 0.0011], ["Ga", 0.6649, 0.3335, 0.0002], ["Ga", 0.8217, 0.6633, 0.0019], ["Ga", 0.8322, 0.1699, 0.9993], ["N", 0.1611, 0.6668, 0.0135], ["N", 0.3292, 0.0017, 0.0123], ["N", 0.1638, 0.1656, 0.0105], ["N", 0.3282, 0.5001, 0.0141], ["N", 0.4991, 0.8371, 0.0144], ["N", 0.4954, 0.3342, 0.0117], ["N", 0.6607, 0.6681, 0.0156], ["N", 0.8357, 0.0047, 0.0125], ["N", 0.6659, 0.1678, 0.0138], ["N", 0.8294, 0.5004, 0.0136], ["N", 0.9932, 0.8292, 0.0133], ["N", 0.9952, 0.3366, 0.0134], ["Ga", 0.1652, 0.6662, 0.0538], ["Ga", 0.3329, 0.0009, 0.0532], ["Ga", 0.1666, 0.166, 0.0523], ["Ga", 0.3326, 0.5, 0.0542], ["Ga", 0.5003, 0.8341, 0.0543], ["Ga", 0.4988, 0.3328, 0.053], ["Ga", 0.666, 0.6667, 0.0549], ["Ga", 0.8346, 0.0011, 0.0532], ["Ga", 0.6672, 0.1668, 0.0539], ["Ga", 0.8332, 0.4997, 0.0538], ["Ga", 0.9991, 0.833, 0.0537], ["Ga", 0.999, 0.3338, 0.0536], ["N", 0.0, 0.5, 0.0671], ["N", 0.1667, 0.8333, 0.0671], ["N", 0.0, 0.0, 0.0671], ["N", 0.1667, 0.3333, 0.0671], ["N", 0.3333, 0.6667, 0.0671], ["N", 0.3333, 0.1667, 0.0671], ["N", 0.5, 0.5, 0.0671], ["N", 0.6667, 0.8333, 0.0671], ["N", 0.5, 0.0, 0.0671], ["N", 0.6667, 0.3333, 0.0671], ["N", 0.8333, 0.6667, 0.0671], ["N", 0.8333, 0.1667, 0.0671], ["Ga", 0.0, 0.5, 0.1077], ["Ga", 0.1667, 0.8333, 0.1077], ["Ga", 0.0, 0.0, 0.1077], ["Ga", 0.1667, 0.3333, 0.1077], ["Ga", 0.3333, 0.6667, 0.1077], ["Ga", 0.3333, 0.1667, 0.1077], ["Ga", 0.5, 0.5, 0.1077], ["Ga", 0.6667, 0.8333, 0.1077], ["Ga", 0.5, 0.0, 0.1077], ["Ga", 0.6667, 0.3333, 0.1077], ["Ga", 0.8333, 0.6667, 0.1077], ["Ga", 0.8333, 0.1667, 0.1077], ["N", 0.1667, 0.6667, 0.121], ["N", 0.3333, 1.0, 0.121], ["N", 0.1667, 0.1667, 0.121], ["N", 0.3333, 0.5, 0.121], ["N", 0.5, 0.8333, 0.121], ["N", 0.5, 0.3333, 0.121], ["N", 0.6667, 0.6667, 0.121], ["N", 0.8333, 1.0, 0.121], ["N", 0.6667, 0.1667, 0.121], ["N", 0.8333, 0.5, 0.121], ["N", 0.0, 0.8333, 0.121], ["N", 1.0, 0.3333, 0.121], ["Ga", 0.1667, 0.6667, 0.1615], ["Ga", 0.3333, 1.0, 0.1615], ["Ga", 0.1667, 0.1667, 0.1615], ["Ga", 0.3333, 0.5, 0.1615], ["Ga", 0.5, 0.8333, 0.1615], ["Ga", 0.5, 0.3333, 0.1615], ["Ga", 0.6667, 0.6667, 0.1615], ["Ga", 0.8333, 1.0, 0.1615], ["Ga", 0.6667, 0.1667, 0.1615], ["Ga", 0.8333, 0.5, 0.1615], ["Ga", 0.0, 0.8333, 0.1615], ["Ga", 1.0, 0.3333, 0.1615], ["N", 0.0, 0.5, 0.1748], ["N", 0.1667, 0.8333, 0.1748], ["N", 0.0, 0.0, 0.1748], ["N", 0.1667, 0.3333, 0.1748], ["N", 0.3333, 0.6667, 0.1748], ["N", 0.3333, 0.1667, 0.1748], ["N", 0.5, 0.5, 0.1748], ["N", 0.6667, 0.8333, 0.1748], ["N", 0.5, 0.0, 0.1748], ["N", 0.6667, 0.3333, 0.1748], ["N", 0.8333, 0.6667, 0.1748], ["N", 0.8333, 0.1667, 0.1748], ["Ga", 0.0, 0.5, 0.2154], ["Ga", 0.1667, 0.8333, 0.2154], ["Ga", 0.0, 0.0, 0.2154], ["Ga", 0.1667, 0.3333, 0.2154], ["Ga", 0.3333, 0.6667, 0.2154], ["Ga", 0.3333, 0.1667, 0.2154], ["Ga", 0.5, 0.5, 0.2154], ["Ga", 0.6667, 0.8333, 0.2154], ["Ga", 0.5, 0.0, 0.2154], ["Ga", 0.6667, 0.3333, 0.2154], ["Ga", 0.8333, 0.6667, 0.2154], ["Ga", 0.8333, 0.1667, 0.2154], ["N", 0.1667, 0.6667, 0.2287], ["N", 0.3333, 1.0, 0.2287], ["N", 0.1667, 0.1667, 0.2287], ["N", 0.3333, 0.5, 0.2287], ["N", 0.5, 0.8333, 0.2287], ["N", 0.5, 0.3333, 0.2287], ["N", 0.6667, 0.6667, 0.2287], ["N", 0.8333, 1.0, 0.2287], ["N", 0.6667, 0.1667, 0.2287], ["N", 0.8333, 0.5, 0.2287], ["N", 0.0, 0.8333, 0.2287], ["N", 1.0, 0.3333, 0.2287], ["H", 0.3333, 1.0, 0.2498], ["H", 0.1667, 0.1667, 0.2498], ["H", 0.3333, 0.5, 0.2498], ["H", 0.5, 0.8333, 0.2498], ["H", 0.6667, 0.6667, 0.2498], ["H", 0.6667, 0.1667, 0.2498], ["H", 0.8333, 0.5, 0.2498], ["H", 0.0, 0.8333, 0.2498], ["H", 1.0, 0.3333, 0.2498], ["O", 0.6826, 0.0687, 0.9066], ["Sn", 0.9982, 0.3355, 0.6451], ["Sn", 0.1398, 0.6332, 0.6905], ["O", 0.3424, 0.6938, 0.6196], ["Sn", 0.8284, 0.9844, 0.6504], ["Sn", 0.3184, 0.5405, 0.9427], ["O", 0.3184, 0.1602, 0.6164], ["O", 0.4607, 0.2763, 0.7166], ["O", 0.5099, 0.0252, 0.843], ["Si", 0.0409, 0.8665, 0.9409], ["Sn", 0.3354, 0.9625, 0.9375], ["O", 0.2686, 0.9945, 0.7666], ["O", 0.157, 0.8422, 0.9614], ["O", 0.4865, 0.0018, 0.6195], ["O", 0.3421, 0.1554, 0.9569], ["O", 0.573, 0.8853, 0.7236], ["O", 0.6536, 0.8976, 0.8724], ["O", 0.6594, 0.3213, 0.6183], ["O", 0.1686, 0.4935, 0.9138], ["Sn", 0.7898, 0.7308, 0.8883], ["Sn", 0.4257, 0.2796, 0.9208], ["O", 0.8253, 0.5685, 0.8822], ["Sn", 0.5638, 0.7582, 0.8415], ["Sn", 0.3407, 0.5329, 0.6416], ["O", 0.5084, 0.0222, 0.963], ["O", 0.129, 0.0148, 0.7149], ["O", 0.1716, 0.3685, 0.6196], ["O", 0.1125, 0.6757, 0.8327], ["O", 0.2359, 0.2906, 0.8164], ["O", 0.2383, 0.9849, 0.6579], ["Sn", 0.5445, 0.0023, 0.6985], ["O", 0.4595, 0.2394, 0.782], ["O", 0.8281, 0.1468, 0.85], ["O", 0.6433, 0.6822, 0.9182], ["Sn", 0.1571, 0.0042, 0.8723], ["O", 0.9924, 0.6251, 0.6652], ["Sn", 0.2954, 0.8493, 0.8345], ["O", 0.3962, 0.7614, 0.8571], ["O", 0.6787, 0.821, 0.9646], ["O", 0.7517, 0.6189, 0.965], ["Sn", 0.3064, 0.8544, 0.6387], ["O", 0.8234, 0.1631, 0.6201], ["O", 0.8144, 0.5103, 0.7172], ["O", 0.3764, 0.0016, 0.7168], ["Si", 0.3515, 0.6451, 0.7896], ["O", 0.1605, 0.9558, 0.9173], ["O", 0.649, 0.1904, 0.7233], ["Sn", 0.0247, 0.2313, 0.8327], ["O", 0.3675, 0.4523, 0.8631], ["O", 0.9304, 0.4932, 0.7646], ["O", 0.0117, 0.2467, 0.7497], ["O", 0.5344, 0.1664, 0.6733], ["O", 0.8291, 0.3503, 0.9178], ["O", 0.8154, 0.5854, 0.8152], ["O", 0.4939, 0.5492, 0.9632], ["Sn", 0.6687, 0.6468, 0.6484], ["Sn", 0.4944, 0.9389, 0.8833], ["O", 0.3317, 0.6922, 0.9645], ["Sn", 0.1969, 0.347, 0.8872], ["O", 0.647, 0.9012, 0.8095], ["O", 0.8236, 0.3493, 0.6617], ["O", 0.3391, 0.4029, 0.9198], ["Si", 0.8425, 0.5586, 0.7498], ["Sn", 0.2559, 0.1272, 0.7958], ["O", 0.2092, 0.5129, 0.7792], ["O", 0.5002, 0.528, 0.6189], ["O", 0.0735, 0.0757, 0.7786], ["Si", 0.9547, 0.1154, 0.7702], ["O", 0.8916, 0.9253, 0.9029], ["O", 0.0046, 0.222, 0.9082], ["O", 0.3318, 0.7987, 0.6758], ["Sn", 0.6565, 0.3516, 0.6987], ["O", 0.3469, 0.7815, 0.7999], ["Sn", 0.9347, 0.6369, 0.8471], ["O", 0.9077, 0.1671, 0.799], ["Sn", 0.6531, 0.1702, 0.6404], ["Si", 0.8586, 0.5148, 0.6461], ["O", 0.1675, 0.5067, 0.6612], ["Sn", 0.844, 0.059, 0.8867], ["Sn", 0.6547, 0.4111, 0.8021], ["O", 0.8174, 0.6184, 0.6231], ["O", 0.989, 0.9483, 0.9605], ["Sn", 0.0636, 0.4437, 0.7505], ["O", 0.2789, 0.1989, 0.8893], ["O", 0.1027, 0.3929, 0.8563], ["O", 0.7294, 0.2923, 0.8139], ["O", 0.6171, 0.4323, 0.9177], ["O", 0.0411, 0.0277, 0.6245], ["O", 0.048, 0.1102, 0.861], ["O", 0.7108, 0.8348, 0.6206], ["Sn", 0.6661, 0.1736, 0.9384], ["O", 0.6871, 0.4807, 0.7637], ["O", 0.5798, 0.0525, 0.7761], ["Sn", 0.6797, 0.0986, 0.8184], ["O", 0.6745, 0.3305, 0.9623], ["O", 0.9559, 0.4734, 0.6208], ["O", 0.9733, 0.5053, 0.9602], ["O", 0.2403, 0.2067, 0.6648], ["O", 0.2858, 0.9211, 0.8731], ["O", 0.7076, 0.4905, 0.6647], ["Sn", 0.1118, 0.8685, 0.7399], ["Sn", 0.4796, 0.1294, 0.7508], ["O", 0.1482, 0.723, 0.7263], ["O", 0.9625, 0.1676, 0.6658], ["O", 0.477, 0.6971, 0.7673], ["O", 0.8043, 0.8172, 0.6694], ["O", 0.1546, 0.3737, 0.9634], ["O", 0.8368, 0.1892, 0.9606], ["O", 0.9292, 0.7183, 0.9266], ["O", 0.4093, 0.582, 0.816], ["O", 0.9802, 0.8264, 0.8623], ["O", 0.1472, 0.8077, 0.6159], ["Si", 0.3776, 0.4286, 0.8309], ["O", 0.3901, 0.8434, 0.9172], ["Sn", 0.8052, 0.5058, 0.9349], ["Sn", 0.6161, 0.8961, 0.7637], ["Sn", 0.9954, 0.3546, 0.937], ["O", 0.5018, 0.4008, 0.8242], ["O", 0.6753, 0.6774, 0.8534], ["O", 0.9234, 0.7296, 0.7525], ["Sn", 0.3046, 0.1184, 0.6937], ["Si", 0.2, 0.0934, 0.6396], ["O", 0.2302, 0.0072, 0.8282], ["Si", 0.6499, 0.6772, 0.951], ["O", 0.6597, 0.0171, 0.6643], ["O", 0.1026, 0.4664, 0.7115], ["O", 0.4847, 0.1312, 0.9147], ["O", 0.4924, 0.6045, 0.6687], ["O", 0.8183, 0.9778, 0.7592]]}, "structure_after_r2scan": {"lattice_angstrom": [[9.567, 5.524, 0.0], [-9.567, 5.524, 0.0], [0.0, 0.0, 48.23]], "sites_fractional": [["Ga", 0.9977, 0.5, 0.5825], ["Ga", 0.166, 0.8314, 0.5794], ["Ga", 0.0073, 0.0029, 0.5843], ["Ga", 0.1695, 0.3371, 0.5813], ["Ga", 0.3353, 0.6711, 0.5816], ["Ga", 0.3342, 0.1673, 0.5799], ["Ga", 0.5029, 0.5015, 0.5812], ["Ga", 0.6734, 0.8336, 0.5832], ["Ga", 0.4999, 0.0004, 0.5805], ["Ga", 0.6672, 0.333, 0.5813], ["Ga", 0.8355, 0.6618, 0.5842], ["Ga", 0.8333, 0.1657, 0.5809], ["N", 0.1659, 0.6624, 0.5679], ["N", 0.3343, 0.9994, 0.5672], ["N", 0.166, 0.1691, 0.5683], ["N", 0.3362, 0.5038, 0.5685], ["N", 0.5063, 0.8353, 0.569], ["N", 0.5015, 0.3348, 0.5681], ["N", 0.6725, 0.6674, 0.5692], ["N", 0.8396, 0.0013, 0.5696], ["N", 0.6671, 0.1651, 0.568], ["N", 0.834, 0.5, 0.5681], ["N", 0.9971, 0.833, 0.5696], ["N", 0.0001, 0.3339, 0.569], ["Ga", 0.1663, 0.6653, 0.5278], ["Ga", 0.3337, 1.0, 0.5273], ["Ga", 0.1656, 0.1666, 0.528], ["Ga", 0.3338, 0.5006, 0.528], ["Ga", 0.5014, 0.8336, 0.5283], ["Ga", 0.5005, 0.3339, 0.5278], ["Ga", 0.6683, 0.6671, 0.5286], ["Ga", 0.8346, 0.9999, 0.5287], ["Ga", 0.6667, 0.1666, 0.5277], ["Ga", 0.8337, 0.5008, 0.5281], ["Ga", 0.9983, 0.8332, 0.5286], ["Ga", 0.0001, 0.3339, 0.5282], ["N", 0.0, 0.5, 0.5146], ["N", 0.1667, 0.8333, 0.5146], ["N", 0.0, 0.0, 0.5146], ["N", 0.1667, 0.3333, 0.5146], ["N", 0.3333, 0.6667, 0.5146], ["N", 0.3333, 0.1667, 0.5146], ["N", 0.5, 0.5, 0.5146], ["N", 0.6667, 0.8333, 0.5146], ["N", 0.5, 0.0, 0.5146], ["N", 0.6667, 0.3333, 0.5146], ["N", 0.8333, 0.6667, 0.5146], ["N", 0.8333, 0.1667, 0.5146], ["Ga", 0.0, 0.5, 0.474], ["Ga", 0.1667, 0.8333, 0.474], ["Ga", 0.0, 0.0, 0.474], ["Ga", 0.1667, 0.3333, 0.474], ["Ga", 0.3333, 0.6667, 0.474], ["Ga", 0.3333, 0.1667, 0.474], ["Ga", 0.5, 0.5, 0.474], ["Ga", 0.6667, 0.8333, 0.474], ["Ga", 0.5, 0.0, 0.474], ["Ga", 0.6667, 0.3333, 0.474], ["Ga", 0.8333, 0.6667, 0.474], ["Ga", 0.8333, 0.1667, 0.474], ["N", 0.1667, 0.6667, 0.4608], ["N", 0.3333, 1.0, 0.4608], ["N", 0.1667, 0.1667, 0.4608], ["N", 0.3333, 0.5, 0.4608], ["N", 0.5, 0.8333, 0.4608], ["N", 0.5, 0.3333, 0.4608], ["N", 0.6667, 0.6667, 0.4608], ["N", 0.8333, 1.0, 0.4608], ["N", 0.6667, 0.1667, 0.4608], ["N", 0.8333, 0.5, 0.4608], ["N", 0.0, 0.8333, 0.4608], ["N", 1.0, 0.3333, 0.4608], ["Ga", 0.1667, 0.6667, 0.4202], ["Ga", 0.3333, 1.0, 0.4202], ["Ga", 0.1667, 0.1667, 0.4202], ["Ga", 0.3333, 0.5, 0.4202], ["Ga", 0.5, 0.8333, 0.4202], ["Ga", 0.5, 0.3333, 0.4202], ["Ga", 0.6667, 0.6667, 0.4202], ["Ga", 0.8333, 1.0, 0.4202], ["Ga", 0.6667, 0.1667, 0.4202], ["Ga", 0.8333, 0.5, 0.4202], ["Ga", 0.0, 0.8333, 0.4202], ["Ga", 1.0, 0.3333, 0.4202], ["N", 0.0, 0.5, 0.4069], ["N", 0.1667, 0.8333, 0.4069], ["N", 0.0, 0.0, 0.4069], ["N", 0.1667, 0.3333, 0.4069], ["N", 0.3333, 0.6667, 0.4069], ["N", 0.3333, 0.1667, 0.4069], ["N", 0.5, 0.5, 0.4069], ["N", 0.6667, 0.8333, 0.4069], ["N", 0.5, 0.0, 0.4069], ["N", 0.6667, 0.3333, 0.4069], ["N", 0.8333, 0.6667, 0.4069], ["N", 0.8333, 0.1667, 0.4069], ["Ga", 0.0, 0.5, 0.3663], ["Ga", 0.1667, 0.8333, 0.3663], ["Ga", 0.0, 0.0, 0.3663], ["Ga", 0.1667, 0.3333, 0.3663], ["Ga", 0.3333, 0.6667, 0.3663], ["Ga", 0.3333, 0.1667, 0.3663], ["Ga", 0.5, 0.5, 0.3663], ["Ga", 0.6667, 0.8333, 0.3663], ["Ga", 0.5, 0.0, 0.3663], ["Ga", 0.6667, 0.3333, 0.3663], ["Ga", 0.8333, 0.6667, 0.3663], ["Ga", 0.8333, 0.1667, 0.3663], ["N", 0.1667, 0.6667, 0.3531], ["N", 0.3333, 1.0, 0.3531], ["N", 0.1667, 0.1667, 0.3531], ["N", 0.3333, 0.5, 0.3531], ["N", 0.5, 0.8333, 0.3531], ["N", 0.5, 0.3333, 0.3531], ["N", 0.6667, 0.6667, 0.3531], ["N", 0.8333, 1.0, 0.3531], ["N", 0.6667, 0.1667, 0.3531], ["N", 0.8333, 0.5, 0.3531], ["N", 0.0, 0.8333, 0.3531], ["N", 1.0, 0.3333, 0.3531], ["H", 0.3333, 1.0, 0.3319], ["H", 0.1667, 0.1667, 0.3319], ["H", 0.3333, 0.5, 0.3319], ["H", 0.5, 0.8333, 0.3319], ["H", 0.6667, 0.6667, 0.3319], ["H", 0.6667, 0.1667, 0.3319], ["H", 0.8333, 0.5, 0.3319], ["H", 0.0, 0.8333, 0.3319], ["H", 1.0, 0.3333, 0.3319], ["Ga", 0.997, 0.5014, 0.9985], ["Ga", 0.1634, 0.831, 0.0009], ["Ga", 0.9975, 0.9928, 0.9973], ["Ga", 0.1627, 0.3343, 0.0007], ["Ga", 0.3326, 0.6689, 0.0015], ["Ga", 0.3343, 0.1667, 0.9958], ["Ga", 0.4979, 0.5036, 0.0019], ["Ga", 0.667, 0.8348, 0.0013], ["Ga", 0.5012, 0.0005, 0.0014], ["Ga", 0.6667, 0.3319, 0.0], ["Ga", 0.8234, 0.6608, 0.0019], ["Ga", 0.8344, 0.1683, 0.9995], ["N", 0.1627, 0.6654, 0.0135], ["N", 0.3315, 0.0009, 0.0124], ["N", 0.1657, 0.1646, 0.0106], ["N", 0.33, 0.4992, 0.0141], ["N", 0.5009, 0.835, 0.0142], ["N", 0.4977, 0.3333, 0.0117], ["N", 0.6628, 0.6667, 0.0156], ["N", 0.8375, 0.0028, 0.0124], ["N", 0.6678, 0.1664, 0.0138], ["N", 0.8315, 0.4986, 0.0136], ["N", 0.9948, 0.8277, 0.0132], ["N", 0.9973, 0.3355, 0.0133], ["Ga", 0.1654, 0.666, 0.0538], ["Ga", 0.3332, 0.0008, 0.0533], ["Ga", 0.1668, 0.1659, 0.0524], ["Ga", 0.3328, 0.4998, 0.0542], ["Ga", 0.5005, 0.8337, 0.0542], ["Ga", 0.4993, 0.3326, 0.0531], ["Ga", 0.6663, 0.6668, 0.0549], ["Ga", 0.8348, 0.001, 0.0532], ["Ga", 0.6675, 0.1668, 0.0539], ["Ga", 0.8336, 0.4997, 0.0538], ["Ga", 0.9991, 0.8328, 0.0537], ["Ga", 0.9993, 0.3339, 0.0536], ["N", 0.0, 0.5, 0.0671], ["N", 0.1667, 0.8333, 0.0671], ["N", 0.0, 0.0, 0.0671], ["N", 0.1667, 0.3333, 0.0671], ["N", 0.3333, 0.6667, 0.0671], ["N", 0.3333, 0.1667, 0.0671], ["N", 0.5, 0.5, 0.0671], ["N", 0.6667, 0.8333, 0.0671], ["N", 0.5, 0.0, 0.0671], ["N", 0.6667, 0.3333, 0.0671], ["N", 0.8333, 0.6667, 0.0671], ["N", 0.8333, 0.1667, 0.0671], ["Ga", 0.0, 0.5, 0.1077], ["Ga", 0.1667, 0.8333, 0.1077], ["Ga", 0.0, 0.0, 0.1077], ["Ga", 0.1667, 0.3333, 0.1077], ["Ga", 0.3333, 0.6667, 0.1077], ["Ga", 0.3333, 0.1667, 0.1077], ["Ga", 0.5, 0.5, 0.1077], ["Ga", 0.6667, 0.8333, 0.1077], ["Ga", 0.5, 0.0, 0.1077], ["Ga", 0.6667, 0.3333, 0.1077], ["Ga", 0.8333, 0.6667, 0.1077], ["Ga", 0.8333, 0.1667, 0.1077], ["N", 0.1667, 0.6667, 0.121], ["N", 0.3333, 1.0, 0.121], ["N", 0.1667, 0.1667, 0.121], ["N", 0.3333, 0.5, 0.121], ["N", 0.5, 0.8333, 0.121], ["N", 0.5, 0.3333, 0.121], ["N", 0.6667, 0.6667, 0.121], ["N", 0.8333, 1.0, 0.121], ["N", 0.6667, 0.1667, 0.121], ["N", 0.8333, 0.5, 0.121], ["N", 0.0, 0.8333, 0.121], ["N", 1.0, 0.3333, 0.121], ["Ga", 0.1667, 0.6667, 0.1615], ["Ga", 0.3333, 1.0, 0.1615], ["Ga", 0.1667, 0.1667, 0.1615], ["Ga", 0.3333, 0.5, 0.1615], ["Ga", 0.5, 0.8333, 0.1615], ["Ga", 0.5, 0.3333, 0.1615], ["Ga", 0.6667, 0.6667, 0.1615], ["Ga", 0.8333, 1.0, 0.1615], ["Ga", 0.6667, 0.1667, 0.1615], ["Ga", 0.8333, 0.5, 0.1615], ["Ga", 0.0, 0.8333, 0.1615], ["Ga", 1.0, 0.3333, 0.1615], ["N", 0.0, 0.5, 0.1748], ["N", 0.1667, 0.8333, 0.1748], ["N", 0.0, 0.0, 0.1748], ["N", 0.1667, 0.3333, 0.1748], ["N", 0.3333, 0.6667, 0.1748], ["N", 0.3333, 0.1667, 0.1748], ["N", 0.5, 0.5, 0.1748], ["N", 0.6667, 0.8333, 0.1748], ["N", 0.5, 0.0, 0.1748], ["N", 0.6667, 0.3333, 0.1748], ["N", 0.8333, 0.6667, 0.1748], ["N", 0.8333, 0.1667, 0.1748], ["Ga", 0.0, 0.5, 0.2154], ["Ga", 0.1667, 0.8333, 0.2154], ["Ga", 0.0, 0.0, 0.2154], ["Ga", 0.1667, 0.3333, 0.2154], ["Ga", 0.3333, 0.6667, 0.2154], ["Ga", 0.3333, 0.1667, 0.2154], ["Ga", 0.5, 0.5, 0.2154], ["Ga", 0.6667, 0.8333, 0.2154], ["Ga", 0.5, 0.0, 0.2154], ["Ga", 0.6667, 0.3333, 0.2154], ["Ga", 0.8333, 0.6667, 0.2154], ["Ga", 0.8333, 0.1667, 0.2154], ["N", 0.1667, 0.6667, 0.2287], ["N", 0.3333, 1.0, 0.2287], ["N", 0.1667, 0.1667, 0.2287], ["N", 0.3333, 0.5, 0.2287], ["N", 0.5, 0.8333, 0.2287], ["N", 0.5, 0.3333, 0.2287], ["N", 0.6667, 0.6667, 0.2287], ["N", 0.8333, 1.0, 0.2287], ["N", 0.6667, 0.1667, 0.2287], ["N", 0.8333, 0.5, 0.2287], ["N", 0.0, 0.8333, 0.2287], ["N", 1.0, 0.3333, 0.2287], ["H", 0.3333, 1.0, 0.2498], ["H", 0.1667, 0.1667, 0.2498], ["H", 0.3333, 0.5, 0.2498], ["H", 0.5, 0.8333, 0.2498], ["H", 0.6667, 0.6667, 0.2498], ["H", 0.6667, 0.1667, 0.2498], ["H", 0.8333, 0.5, 0.2498], ["H", 0.0, 0.8333, 0.2498], ["H", 1.0, 0.3333, 0.2498], ["O", 0.6894, 0.059, 0.9073], ["Sn", 0.0034, 0.336, 0.645], ["Sn", 0.14, 0.6278, 0.6904], ["O", 0.3443, 0.6957, 0.6202], ["Sn", 0.8292, 0.9838, 0.6504], ["Sn", 0.3229, 0.5382, 0.9422], ["O", 0.3167, 0.1574, 0.6167], ["O", 0.454, 0.3128, 0.7074], ["O", 0.52, 0.0122, 0.8446], ["Si", 0.0482, 0.8643, 0.941], ["Sn", 0.341, 0.949, 0.9374], ["O", 0.2676, 0.9638, 0.7681], ["O", 0.1631, 0.8392, 0.9617], ["O", 0.4927, 0.006, 0.6199], ["O", 0.348, 0.1537, 0.9572], ["O", 0.5232, 0.9186, 0.7347], ["O", 0.6643, 0.8865, 0.8732], ["O", 0.6704, 0.3243, 0.6186], ["O", 0.1729, 0.4874, 0.9132], ["Sn", 0.8001, 0.723, 0.8896], ["Sn", 0.4289, 0.2707, 0.9212], ["O", 0.8367, 0.5593, 0.8845], ["Sn", 0.5718, 0.7422, 0.843], ["Sn", 0.3465, 0.5354, 0.6414], ["O", 0.5126, 0.0144, 0.9631], ["O", 0.1234, 0.022, 0.7174], ["O", 0.1748, 0.3703, 0.6197], ["O", 0.1213, 0.6621, 0.8349], ["O", 0.2439, 0.2742, 0.8161], ["O", 0.2384, 0.9892, 0.6589], ["Sn", 0.5234, 0.9974, 0.6969], ["O", 0.466, 0.2134, 0.7805], ["O", 0.8421, 0.1401, 0.8514], ["O", 0.6489, 0.674, 0.9184], ["Sn", 0.1677, 0.9938, 0.8723], ["O", 0.9969, 0.6251, 0.6651], ["Sn", 0.3039, 0.8352, 0.8355], ["O", 0.4047, 0.7463, 0.8583], ["O", 0.6845, 0.8166, 0.9645], ["O", 0.7527, 0.6109, 0.9652], ["Sn", 0.3121, 0.8628, 0.6391], ["O", 0.8251, 0.159, 0.6202], ["O", 0.8147, 0.5001, 0.7173], ["O", 0.3646, 0.016, 0.7157], ["Si", 0.3617, 0.6326, 0.7899], ["O", 0.1689, 0.9466, 0.9172], ["O", 0.6335, 0.1893, 0.7237], ["Sn", 0.0364, 0.2151, 0.8329], ["O", 0.3772, 0.438, 0.8624], ["O", 0.9346, 0.4818, 0.7642], ["O", 0.0199, 0.2371, 0.7507], ["O", 0.54, 0.1673, 0.6726], ["O", 0.8332, 0.3414, 0.9176], ["O", 0.8234, 0.5716, 0.8168], ["O", 0.4959, 0.5473, 0.9634], ["Sn", 0.6737, 0.647, 0.6484], ["Sn", 0.504, 0.9268, 0.884], ["O", 0.3291, 0.6858, 0.9643], ["Sn", 0.2072, 0.3408, 0.8874], ["O", 0.6608, 0.8868, 0.8119], ["O", 0.832, 0.35, 0.6613], ["O", 0.3468, 0.3994, 0.9199], ["Si", 0.8482, 0.5505, 0.7496], ["Sn", 0.2651, 0.1104, 0.7952], ["O", 0.2179, 0.5037, 0.7792], ["O", 0.5032, 0.5266, 0.619], ["O", 0.0797, 0.0594, 0.7783], ["Si", 0.9617, 0.1019, 0.7702], ["O", 0.8999, 0.917, 0.9044], ["O", 0.0134, 0.2151, 0.9084], ["O", 0.3447, 0.8101, 0.6764], ["Sn", 0.6452, 0.3512, 0.6991], ["O", 0.3611, 0.7707, 0.801], ["Sn", 0.9422, 0.6241, 0.8487], ["O", 0.9156, 0.1485, 0.7998], ["Sn", 0.6615, 0.1718, 0.641], ["Si", 0.8616, 0.5128, 0.6457], ["O", 0.1738, 0.5066, 0.662], ["Sn", 0.8525, 0.0496, 0.8879], ["Sn", 0.6671, 0.3969, 0.802], ["O", 0.8222, 0.6194, 0.6231], ["O", 0.0001, 0.9495, 0.9606], ["Sn", 0.0702, 0.4333, 0.751], ["O", 0.2836, 0.1894, 0.8898], ["O", 0.1128, 0.3794, 0.8559], ["O", 0.7401, 0.2834, 0.8173], ["O", 0.6198, 0.4218, 0.9178], ["O", 0.0374, 0.0247, 0.6241], ["O", 0.0527, 0.0911, 0.8608], ["O", 0.7117, 0.834, 0.6208], ["Sn", 0.671, 0.167, 0.9384], ["O", 0.6963, 0.4779, 0.7649], ["O", 0.6004, 0.0465, 0.7819], ["Sn", 0.6931, 0.0894, 0.8212], ["O", 0.6807, 0.3245, 0.9623], ["O", 0.9632, 0.4755, 0.6207], ["O", 0.9767, 0.4994, 0.9598], ["O", 0.2243, 0.2047, 0.6637], ["O", 0.2953, 0.9099, 0.8739], ["O", 0.7136, 0.4917, 0.6647], ["Sn", 0.1148, 0.8674, 0.7387], ["Sn", 0.4806, 0.0786, 0.7533], ["O", 0.1585, 0.7287, 0.7245], ["O", 0.9595, 0.167, 0.6663], ["O", 0.4884, 0.6866, 0.7674], ["O", 0.8059, 0.8179, 0.6699], ["O", 0.1603, 0.3715, 0.9632], ["O", 0.8419, 0.1834, 0.9607], ["O", 0.9345, 0.7139, 0.9278], ["O", 0.4183, 0.5677, 0.8159], ["O", 0.9891, 0.8143, 0.8635], ["O", 0.1532, 0.8135, 0.6163], ["Si", 0.3865, 0.4132, 0.8302], ["O", 0.3984, 0.8301, 0.9175], ["Sn", 0.8096, 0.4986, 0.9344], ["Sn", 0.6235, 0.8861, 0.768], ["Sn", 0.0006, 0.3482, 0.9368], ["O", 0.5086, 0.3836, 0.8227], ["O", 0.6832, 0.6623, 0.8551], ["O", 0.9312, 0.7215, 0.7523], ["Sn", 0.2943, 0.1329, 0.6945], ["Si", 0.196, 0.0908, 0.6394], ["O", 0.2409, 0.995, 0.8284], ["Si", 0.6537, 0.6714, 0.9512], ["O", 0.6593, 0.0128, 0.6663], ["O", 0.1147, 0.4672, 0.7125], ["O", 0.4885, 0.1214, 0.9152], ["O", 0.4985, 0.6118, 0.6685], ["O", 0.8209, 0.9688, 0.7581]]}, "definitions": "The barrier for holes is the channel's valence edge less the insulator's, and that for electrons is the insulator's conduction edge less the channel's. By our own rule, the glass's valence edge passes over one filled level for every 20 anions, which in oxides usually puts it 0.2 to 0.7 eV under the highest, and with nitrogen can put it further. Its conduction edge passes over up to as many empty levels that are spread over fewer than ten atoms.", "run_times": ["r²SCAN and HSE06 on the channel's crystal (4 atoms): 11 s on 16 vCPUs (Intel Xeon).", "melt, quench and vibrations of the glass with PET-MAD, 6 runs (105 atoms): 2,353 to 2,868 s each on 4 vCPUs (AMD EPYC).", "r²SCAN relaxation of the glass in the DFT code, 6 runs (105 atoms): 140 to 431 s each on 16 vCPUs (AMD EPYC, Intel Xeon).", "levels of the glass in the DFT code, once with HSE06 and twice with dielectric-dependent PBE0, 6 runs (105 atoms): 284 to 977 s each on 16 vCPUs (AMD EPYC, Intel Xeon).", "melt and quench of the insulator on the channel with PET-MAD, 10 runs (297 atoms): 939 to 1,932 s each on 16 vCPUs (AMD EPYC).", "r²SCAN relaxation of the stack in the DFT code, 10 runs (387 atoms): 397 to 1,516 s each on 16 vCPUs (Intel Xeon)."]}